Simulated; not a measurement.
{"material": "amorphous Nb₇₈La₂₂ oxide", "nominal_atomic_percent": {"La": 6.71, "Nb": 23.78, "O": 69.51}, "how_its_cells_were_made": "The learned potential PET-MAD-S 1.6 cooled 6 melts of about 98 atoms (starting temperature 3300 to 3900 K) at 72 to 86 K/ps, with its pressure corrected to DFT's, to 45% of their starting temperature, and then to 300 K in a few ps. VASP, in r²SCAN+rVV10 without spin, then relaxed each glass's atoms and volume at 0 K. Springs kept the hot anions from pairing. So fast a quench leaves more disorder than a real glass has, and the composition may really crystallise or unmix.", "cell": "Number 3 of 6. One cell's values scatter about the glass's.", "atoms_in_the_cell": {"La": 7, "Nb": 23, "O": 68}, "structure": {"method": "A learned potential's quench, last relaxed in r²SCAN+rVV10 by our DFT code.", "cubic_cell_side_angstrom": 11.202, "positions_angstrom": {"La": [[9.85, 4.15, 5.02], [3.45, 6.69, 8.48], [6.18, 8.59, 10.53], [10.09, 9.9, 1.01], [6.82, 6.56, 3.73], [3.99, 2.4, 9.35], [6.34, 3.0, 3.84]], "Nb": [[1.87, 7.17, 5.64], [4.93, 5.43, 0.74], [8.68, 10.4, 8.12], [9.93, 0.04, 4.4], [8.62, 5.99, 0.55], [9.83, 3.99, 9.09], [10.87, 7.45, 9.71], [1.5, 5.07, 2.64], [4.46, 9.16, 2.09], [2.34, 7.38, 0.61], [4.13, 9.97, 7.4], [10.83, 1.08, 9.44], [1.74, 10.35, 4.22], [7.11, 11.07, 2.0], [0.77, 9.99, 7.43], [2.08, 10.41, 10.43], [6.5, 4.95, 7.05], [7.42, 2.26, 7.92], [8.02, 2.32, 0.33], [7.01, 10.04, 4.92], [1.5, 3.86, 7.55], [2.65, 2.69, 4.86], [9.34, 7.39, 6.43]], "O": [[1.88, 5.7, 6.92], [4.08, 6.89, 10.76], [0.14, 10.63, 5.59], [5.54, 10.03, 6.01], [5.6, 4.92, 2.4], [9.19, 11.12, 9.83], [2.07, 5.96, 4.16], [11.11, 9.23, 9.22], [8.75, 10.24, 3.25], [10.5, 0.15, 7.75], [8.54, 10.91, 5.8], [9.79, 2.52, 10.61], [8.06, 4.31, 8.63], [4.95, 8.75, 8.51], [9.31, 2.16, 8.24], [2.77, 4.36, 8.88], [10.7, 4.45, 7.5], [5.72, 6.1, 8.18], [5.48, 7.61, 1.7], [3.03, 5.38, 1.2], [3.11, 0.6, 10.83], [1.08, 3.66, 5.58], [1.96, 1.06, 4.46], [4.45, 2.55, 5.04], [8.12, 5.9, 6.4], [3.49, 7.78, 6.19], [6.58, 1.77, 1.56], [10.11, 5.32, 10.45], [6.9, 6.31, 11.12], [5.65, 5.17, 5.46], [4.45, 0.32, 8.19], [3.53, 9.22, 0.24], [7.81, 8.97, 8.77], [1.38, 0.3, 8.78], [10.57, 6.66, 5.35], [9.79, 1.8, 4.28], [7.07, 2.07, 9.98], [0.22, 10.71, 3.07], [5.03, 3.98, 10.92], [5.43, 10.58, 1.14], [3.0, 7.88, 2.29], [8.65, 6.68, 2.18], [2.67, 2.49, 7.07], [1.09, 8.94, 0.34], [0.38, 0.23, 11.02], [11.08, 4.38, 2.94], [1.43, 6.82, 9.94], [7.75, 9.66, 0.85], [3.44, 10.18, 3.4], [7.96, 4.59, 3.88], [6.8, 0.54, 3.87], [7.88, 8.31, 5.29], [8.22, 4.11, 0.89], [9.91, 6.85, 8.25], [2.44, 10.31, 6.3], [1.32, 8.54, 4.38], [7.62, 3.06, 6.22], [0.93, 8.14, 7.07], [9.58, 7.71, 11.08], [7.19, 0.4, 7.8], [6.16, 9.36, 3.31], [9.81, 9.15, 7.01], [5.73, 3.28, 7.93], [8.78, 0.79, 1.27], [0.85, 6.51, 1.46], [2.51, 9.42, 8.72], [2.57, 3.49, 3.14], [0.51, 2.81, 9.03]]}}, "density": {"method": "The volume that VASP's r²SCAN+rVV10 gave after the learned potential's quench.", "known_error": "It was 4% from the measured density (root mean square) in 45 oxide glasses and dense films.", "g_per_cm3": 4.96}, "thermal_conductivity": {"method": "Calculated by the harmonic theory of Allen and Feldman, in r²SCAN+rVV10 without spin, by our plane-wave PAW DFT code. That relaxed the cell's atoms again at its volume, to 0.003 eV/Å, and found its force constants by perturbation theory, at 500 eV and Γ. They were interpolated to 4×4×4 wavevectors, with the long-ranged forces of the Born charges. A mode's diffusivity sums its couplings to the others by the heat flux, and we gave that sum's delta function a Gaussian's standard deviation of 1.1 meV, which is four spacings of the lower half of the modes. The modes have Bose–Einstein statistics, and the structure is frozen at every temperature. Anharmonicity, the long free paths of sound waves, any electrons' heat and a film's interfaces are left out.", "known_error": "It usually reads low, and it failed its check on films. For about 55 bulk oxide glasses at room temperature, it gave a median 0.8 of the measured value, and 0.65 to 1.1 for eight in ten. About a quarter of those were measured as diffusivities, which we multiplied by our own heat capacities. For 19 oxide and nitride films the median was 0.8 too, but that range was 0.5 to 1.6, and it predicted the changes between one laboratory's films no better than assuming none. In–Zn and In–Ga–Zn oxides read 0.45 to 0.75, and no oxide of Hf or Zr could be checked. Other temperatures are nearly unchecked, and the cold values can be much lower still, as Si₃N₄'s was at 100 K.", "cautions": ["Some of these results are doubtful; see the notes after them."], "at_300_k_w_per_m_k": 0.701, "along_x_y_and_z_at_300_k_w_per_m_k": [0.71, 0.754, 0.64], "by_temperature_w_per_m_k": {"100 K": 0.364, "150 K": 0.494, "200 K": 0.586, "250 K": 0.653, "300 K": 0.701, "400 K": 0.763, "500 K": 0.799, "600 K": 0.82}, "notes_on_the_results": {"cautions": ["In this cell, some interpolated modes away from Γ are imaginary, and are left out."]}}, "dielectric_response": {"method": "Perturbation theory in r²SCAN+rVV10 by our DFT code, on a shifted 2×2×2 mesh, with the ions' part from the harmonic modes at Γ. One soft mode can dominate that part in a cell.", "known_error": "These weren't themselves checked against measurements. In 356 oxide cells both constants were a median 2% above those of a method in VASP, whose static constant erred by about 25% against measured oxides. That one was 1.6 to 1.8 times too high for five of nine films with much La or Zr, and only 0.4 to 0.6 of the four highest measured constants, those of Nb₂O₅, SrTa₂O₆, LaLuO₃ and a bismuth borate.", "electronic_dielectric_constant": 4.46, "static_dielectric_constant": 22.3, "mean_born_charges_e": {"La": 4.61, "Nb": 5.77, "O": -2.43}}, "run_times": ["r²SCAN+rVV10 relaxation, perturbation theory with a field and Allen–Feldman sums in our DFT code (98 atoms): 593 s on 16 vCPUs (AMD EPYC)."]}